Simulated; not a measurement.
{"formula": "ZrVMn", "space_group": "Imma", "property": "magnetic moments under pressure", "method": {"name": "r²SCAN, from cells of slightly less and more volume with the shape and atoms relaxed, at 0 K", "program": "dft", "known_error": "In our tests of r²SCAN on three strongly magnetic metals, the net moment's fall with pressure was within 12% of the measured one in two of them, but three times too small in YFe₂, and in 29 crystals whose d ln m/d ln V was 1 or more, another meta-GGA found no magnetic order in half, and typically differed by a factor of two in the rest."}, "notes": ["r²SCAN can give V, Cr or Mn moments that are too large, or that the real metal lacks, and may then make it far too soft. In one test, on ten metals in which a third or more of the atoms were of those elements and had at least 1 μB, three bulk moduli were 24 to 43% below the measured ones, and the rest within 18%.", "The remaining notes are on the crystal's structure and ground state.", "r²SCAN can give a metal moments that are too large, or that the real one lacks, and can choose the wrong order.", "r²SCAN's large moments on V made several metals' volumes over 5% too large in our tests."], "caution": "The crystal's structure or ground state is in some doubt; see the notes after the results.", "values": {"log_moment_slope_with_log_volume": 1.74, "hydrostatic_bulk_modulus_GPa": 103}, "structure": {"cell": {"a": 5.347, "b": 5.166, "c": 7.209}, "sites": [["Zr", "4e", 0, 0.25, 0.6235], ["V", "4a", 0, 0, 0], ["Mn", "4c", 0.25, 0.25, 0.25]], "relaxed_in": "r²SCAN", "starting_structure": "a calculated one from the Open Quantum Materials Database"}, "ground_state": {"method": "r²SCAN", "program": "dft", "energy_above_hull_meV_per_atom": 0, "magnetic_order": "ferrimagnetic"}, "notes_on_the_results": {"notes": ["With 2% less and more volume (steps of 0.02 in ln V), and the shape and atoms relaxed, in the same magnetic order, the pressure changes by +2.14 and −2.00 GPa, which is a bulk modulus of 103 GPa. Each 1% of volume changes a by 0.32%, b by 0.27% and c by 0.41%.", "The integral of the spin density's size, which is 1.88 μB per atom, changes by −3.58% when squeezed and by +3.36% when stretched, so d ln m/d ln V is 1.74. The net moment changes by +0.006 and −0.004 μB per formula unit.", "The remaining notes are on the crystal's structure and ground state.", "Learned potentials relaxed some other structures of this formula and put them higher, and DFT didn't calculate them, so one may still be lower."]}, "run_times": {"this_property": ["r²SCAN relaxation in a fixed cell, 8 runs (6 atoms, 10×10×10 k-mesh, spin-polarised): from 12 s (1 step) to 25 s (3 steps) on 16 vCPUs (AMD EPYC), summing to 2.1 min."]}}